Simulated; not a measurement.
{"formula": "CuAgAu2", "space_group": "Pmm2", "property": "optical response and colour of a metal", "method": {"name": "r²SCAN", "program": "dft", "known_error": "In our tests on 21 metals, its reflectance near 633 nm missed the measured one by 4 percentage points in the median, but by 19 to 28 in copper, TiN and AuAl₂, and in an earlier test by 38 in VN."}, "notes": ["The spectrum is that of independent particles, without local fields or spin–orbit coupling. The free electrons' damping isn't calculated, but taken as 0.1 eV. The transitions between bands are smeared by 0.1 eV, and their lifetimes, which would smooth peaks and dips, are left out.", "A reflectance is a flat surface's at normal incidence, and the colour is that of its mirror reflection in daylight. They and ε are means over polarisations. The film is free-standing and has that mean ε, and the sunlight is AM1.5G. The sphere is far smaller than the wavelength, and a value for a range is a mean over photon energy.", "r²SCAN puts the filled d bands of Cu, Ag and Au too high, so any transitions from them begin too low, in a true metal by some tenths of an eV.", "The lowest plasmon is taken as the first energy at which ε₁ rises through zero with an ε₂ under 2, or under 5 if that zero is sharp."], "values": {"unscreened_plasma_energy_of_free_electrons_eV": 7.96, "least_unscreened_plasma_energy_over_polarisations_eV": 7.66, "polarisation_of_plasmon_and_onset": "none, as they are those of the mean ε", "lowest_plasmon_eV": null, "interband_onset_eV": null, "reflectance_percent": {"450 nm": 56, "550 nm": 64, "633 nm": 74, "650 nm": 77}, "permittivity_at_633_nm": {"ε1": -11, "ε2": 7.4}, "interband_ε2": {"0.5 eV": 74, "0.75 eV": 43, "1 eV": 12, "1.25 eV": 6.3, "1.5 eV": 5.1, "2 eV": 6.9, "3 eV": 6.9, "5 eV": 4.3}, "plasmonic_quality_−ε1/ε2_at_633_nm": 1.5, "colour_CIELAB": {"L*": 85, "a*": 3, "b*": 8, "C*": 9}, "sunlight_absorbed_by_an_opaque_piece_percent": 21, "daylight_through_a_10_nm_film_percent": 41, "width_of_hyperbolic_range_eV": 0.0, "absorption_of_a_small_sphere_in_water_um2_per_um3": {"400 to 700 nm": 28, "700 to 1350 nm": 1.7}, "mean_interband_ε2_from_800_to_2500_nm": 25}, "structure": {"cell": {"a": 2.828, "b": 4.67, "c": 4.875}, "sites": [["Cu", "1a", 0, 0, 0], ["Ag", "1b", 0, 0.5, 0.3448], ["Au", "1c", 0.5, 0, 0.5031], ["Au", "1d", 0.5, 0.5, 0.8562]], "relaxed_in": "r²SCAN", "starting_structure": "a calculated one from the Alexandria database"}, "ground_state": {"method": "r²SCAN", "program": "dft", "energy_above_hull_meV_per_atom": 58, "magnetic_order": "none"}, "notes_on_the_results": {"notes": ["The free electrons' plasma energy is 7.96 eV (7.7 along a, 8.3 along b and 8.0 along c). The mean ε₁ first rises through zero at 6.24 eV, but with an ε₂ of 3.3 that is too damped to count as a plasmon. With such a loss a zero counts only if its width is under a fifth of its energy, and this one's width is more than that energy. The mean ε has no plasmon up to 24 eV.", "Up to 8 eV, the mean ε₂ of the transitions between bands has a local peak of 7.8 at 2.4 eV. It is already over 1 at 0.3 eV, the lowest energy that is looked at, so no onset is given.", "At 633 nm, depending on the polarisation, it reflects 77% along a, 71% along b and 74% along c, a contrast of 6 points.", "The absorption of a small sphere of it in water has no strong, clear peak between 0.5 and 5 eV, but rises to 94 μm² per μm³ by 5 eV. The sphere's plasmon needs ε₁ near −3.5 and a small ε₂.", "From 6.01 eV to 6.52 eV, ε₁ is negative for one polarisation and positive for another. But to count as hyperbolic it has to be larger in size than ε₂ in both, and no such range is 0.05 eV wide. Within that stretch it comes nearest at 6.22 eV, where ε is −0.07 + 3.2i along a, −0.21 + 3.3i along b and 0.22 + 3.3i along c.", "The remaining notes are on the crystal's structure and ground state.", "The crystal lies 58 meV per atom above another structure of this formula, one from Alexandria in space group P4/mmm."]}, "run_times": {"this_property": ["r²SCAN single point with independent-particle optics (4 atoms, 924 k-points, 462-point k-mesh for the optics, 61 bands, k·p interpolation between the k-points): 66 s on 4 vCPUs (Intel Xeon)."]}}